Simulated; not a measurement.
{"material": "amorphous P₀.₆Mg₀.₄O₁.₉ on 4H-SiC", "family": "amorphous insulators on GaN and silicon carbide", "design": {"channel": "4H-SiC", "host": "P", "guest": "Mg", "share": 0.4, "nitrogen": 0}, "what": "band alignment of amorphous P₀.₆Mg₀.₄O₁.₉ on 4H-SiC(0001)", "method": "The line-up is the mean of 10 stacks in r²SCAN, and the insulator's edges are the median of 6 vibrating cells in dielectric-dependent PBE0. All were quenched with the learned potential PET-MAD. The channel's edges are HSE06's, with spin–orbit coupling. The code is our DFT code, but for the channel's lattice and spin–orbit shift and the permittivity, which are VASP's. The interfaces are abrupt, with no interlayer. A stack has a gap if r²SCAN gives it over 0.3 eV at its one k-point. The others are averaged in, and the barriers are unsound if they are the majority. The optical permittivity is from r²SCAN in VASP.", "check_against_measurements": {"summary": "Barriers for holes were compared with 18 photoemission values from three groups, mostly of simple oxides on GaN. A change of insulator within one group's values was 0.63 eV off, against 1.03 eV for predicting no change, but among the metal oxides alone it was hardly better than predicting no change. Barriers for electrons failed the same check (1.6 eV off, no better than no change), and oxynitrides, the interface's own dipole and the other properties are unchecked.", "properties": {"barrier for holes": {"bar": "missed, with an error in a change of 0.63 eV, where 0.5 was allowed and predicting no change gives 1.03", "least_change_taken_as_resolved": "0.65 eV"}}, "failed": {"barrier for electrons": "an error in a change of 1.63 eV, against a bar of 0.50 and 1.60 for predicting no change"}}, "known_limit": "Against 12 measured cases on GaN and SiC, ten of this method's conduction edges were within about 0.8 eV, as often high as low. MgO's was about 3 eV too low, and that of an oxide of Al and Ti 1.5 eV too high. So a change in the barrier for electrons between insulators was no better than predicting none.", "caveats": ["By our own rule, a cell is partly crystallised if its cations' strongest Bragg peak is over half a perfect crystal's. Glassy ones have 0.15 to 0.4 of it, and some lie between.", "The hybrid's gaps of these glasses can miss those of real films by about 2 eV either way. Silica's is 9.9 eV against a measured 8.9 (Afanas'ev and Stesmans, 2000), and MgO's barriers on GaN are 2.3 eV for holes and 0.1 for electrons, against a measured 1.2 and 2.8 (Supardan and colleagues, 2019)."], "percent_of_stacks_with_a_gap": 80.0, "channel_gap_ev": 3.137, "values": {"electron_barrier_ev": 3.59, "hole_barrier_ev": 2.449, "insulator_gap_ev": 9.176, "density_g_cm3": 2.247, "optical_permittivity": 2.12}, "standard_errors_of_sampling": {"electron_barrier_ev": 0.357, "hole_barrier_ev": 0.36, "insulator_gap_ev": 0.129, "density_g_cm3": 0.045, "optical_permittivity": 0.027}, "partly_crystallised_but_counted_with_the_rest": {"stacks": "0 of 10", "cells_of_the_glass": "0 of 6"}, "definitions": "The barrier for holes is the channel's valence edge less the insulator's, and that for electrons is the insulator's conduction edge less the channel's. By our own rule, the glass's valence edge passes over one filled level for every 20 anions, which in oxides usually puts it 0.2 to 0.7 eV under the highest, and with nitrogen can put it further. Its conduction edge passes over up to as many empty levels that are spread over fewer than ten atoms.", "run_times": ["r²SCAN and HSE06 on the channel's crystal in our DFT code (8 atoms): 8 s on 16 vCPUs (Intel Xeon).", "melt, quench and vibrations of the glass with PET-MAD, 6 runs (116 atoms): 1,755 to 2,218 s each on 4 vCPUs (AMD EPYC).", "r²SCAN relaxation of the glass in our DFT code, 6 runs (116 atoms): 198 to 965 s each on 16 vCPUs (AMD EPYC, Intel Xeon).", "levels of the glass in our DFT code, once with HSE06 and twice with dielectric-dependent PBE0, 6 runs (116 atoms): 274 to 875 s each on 16 vCPUs (AMD EPYC, Intel Xeon).", "melt and quench of the insulator on the channel with PET-MAD, 10 runs (287 atoms): 833 to 3,033 s each on 16 vCPUs (AMD EPYC, Intel Xeon).", "r²SCAN relaxation of the stack in our DFT code, 10 runs (383 atoms): 229 to 535 s each on 16 vCPUs (AMD EPYC, Intel Xeon)."]}